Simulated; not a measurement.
{"formula": "Li5Zr3S8", "space_group": "R-3m", "property": "electric field gradients and quadrupole couplings", "method": {"name": "r²SCAN", "program": "dft", "known_error": "In our tests on 74 crystals, 83 quadrupole couplings of various elements lay typically 10% from the measured ones, and within 25% four times in five, though small ones can be far off."}, "notes": ["The gradients are for atoms at rest. Vzz is the tensor's principal value of largest size. A coupling is the size of eQVzz/h, for the isotope's tabulated quadrupole moment Q (Stone, IAEA, INDC(NDS)-0833, 2021). A site's number counts its element's sites in the structure's order."], "caution": "Some of these results are doubtful; see the notes after them.", "structure": {"cell": {"a": 7.348, "c": 18.253}, "sites": [["Li", "3a", 0, 0, 0], ["Li", "3b", 0, 0, 0.5], ["Li", "9d", 0.5, 0, 0.5], ["Zr", "9e", 0.5, 0, 0], ["S", "6c", 0, 0, 0.2504], ["S", "18h", 0.164, 0.836, 0.5861]], "relaxed_in": "r²SCAN", "starting_structure": "a calculated one from the Alexandria database"}, "values": {"sites": {"Li1": {"Vzz_1e21_V_per_m2": -0.02}, "Li2": {"Vzz_1e21_V_per_m2": 0.01}, "Li3": {"Vzz_1e21_V_per_m2": 0.05, "asymmetry": 0.12, "Vzz_axis": "towards a neighbouring S", "isotope": "7Li", "quadrupole_coupling_size_MHz": 0.044, "highest_NQR_line_MHz": 0.022}, "Zr": {"Vzz_1e21_V_per_m2": 3.73, "asymmetry": 0.07, "isotope": "91Zr", "quadrupole_coupling_size_MHz": 15.9, "highest_NQR_line_MHz": 4.76}, "S1": {"Vzz_1e21_V_per_m2": -0.35, "asymmetry": 0.0, "isotope": "33S", "quadrupole_coupling_size_MHz": 0.586, "highest_NQR_line_MHz": 0.293}, "S2": {"Vzz_1e21_V_per_m2": -2.62, "asymmetry": 0.17, "isotope": "33S", "quadrupole_coupling_size_MHz": 4.4, "highest_NQR_line_MHz": 2.21}}}, "ground_state": {"method": "r²SCAN", "program": "dft", "energy_above_hull_meV_per_atom": 15, "magnetic_order": "none"}, "notes_on_the_results": {"notes": ["At Zr, S1 and S2, a coarser mesh of k-points may change the gradient by up to a quarter, or by 0.04 × 10²¹ V/m² where it is small.", "At Li1 the asymmetry comes out as 0.00, with Vzz along c, and 7Li's coupling and highest NQR line as 0.015 and 0.007 MHz. Only Vzz is given as a value, and it shows only that the gradient is near zero, since in a metal so small a one may be mostly the k-mesh's noise.", "At Li2 the asymmetry comes out as 0.00, with Vzz along c, and 7Li's coupling and highest NQR line as 0.0051 and 0.0026 MHz. Only Vzz is given as a value, and it shows only that the gradient is near zero, since in a metal so small a one may be mostly the k-mesh's noise."]}, "run_times": {"this_property": ["r²SCAN single point with electric field gradients, 2 runs (16 atoms): 8 s (7×7×7 k-mesh) and 14 s (9×9×9 k-mesh) on 16 vCPUs (Intel Xeon)."]}}